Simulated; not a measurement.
{"formula": "KAtBr2", "space_group": "R-3m", "property": "effective masses", "method": {"name": "r²SCAN+rVV10 without spin–orbit coupling or phonons, as the bare bands' conductivity masses, averaged over each edge's carriers at 300 K", "program": "The DFT code and BoltzTraP2 26.3.1", "known_error": "Without spin–orbit coupling, masses in compounds of Tl, Pb, Bi, Po or At can be far off, and in our tests on two lead chalcogenides were about four times the measured ones or more."}, "notes": ["A carrier's mass is the harmonic mean over directions.", "The distance to the next band is the least at one k-point, among the states within 0.1 eV of the edge.", "Spin–orbit coupling on its heavy atoms can change the masses markedly.", "Spin–orbit coupling splits a degenerate valence top, and can make the holes' density-of-states mass lighter.", "Coordinates of k are in the reciprocal axes of the conventional cell.", "The remaining notes are on the crystal's structure and ground state.", "Nearly all the compounds of At from which the hull is built are copies of like elements' compounds, so a missing competing phase is likelier than usual.", "Spin–orbit coupling, left out unless a result names it, is strong in At. In our r²SCAN tests it raised four astatides' formation energies by 0.2 eV per At atom, lowered KAtF₄'s by as much, and narrowed the astatides' gaps by up to 0.9 eV.", "The gap of a halide in r²SCAN+rVV10 is typically 25 to 35% too narrow, by our tests.", "With spin–orbit coupling a gap in r²SCAN+rVV10 is usually too narrow, so it needn't be nearer the real one than the gap without."], "values": {"electron_mass_mₑ": 0.64, "electron_masses_by_direction_mₑ": {"in the ab plane": 1.7, "along c": 0.29}, "electron_density_of_states_mass_mₑ": 0.87, "effective_density_of_conduction_states_at_300_K_per_cm3": 2e+19, "conduction_bottom_at": "zone-boundary point k = (0, 0, 1.5)", "distance_to_the_next_conduction_band_eV": 2.56, "hole_mass_mₑ": 2.6, "hole_masses_by_direction_mₑ": {"in the ab plane": 2.7, "along c": 2.4}, "hole_density_of_states_mass_mₑ": 3.8, "effective_density_of_valence_states_at_300_K_per_cm3": 1.9e+20, "valence_top_at": "Γ", "distance_to_the_next_valence_band_eV": 0.0}, "structure": {"cell": {"a": 5.005, "c": 25.612}, "sites": [["K", "3a", 0, 0, 0], ["At", "3b", 0, 0, 0.5], ["Br", "6c", 0, 0, 0.3911]], "relaxed_in": "r²SCAN+rVV10", "starting_structure": "a guess, made by putting other elements into another crystal's structure, with its cell estimated from like compounds, by learned potentials and a fit to DFT's volumes"}, "ground_state": {"method": "r²SCAN+rVV10", "program": "dft", "energy_above_hull_meV_per_atom": 58, "magnetic_order": "none"}, "notes_on_the_results": {"notes": ["Two bands meet at the valence top, to within 5 meV."]}, "run_times": {"this_property": ["r²SCAN+rVV10 single point with band energies, 4 runs (4 atoms, 50 k-points): from 13 s (bands at 35 k-points) to 25 s (bands at 193 k-points) on 4 vCPUs (Intel Xeon), summing to 76 s.", "r²SCAN+rVV10 single point with band energies, 2 runs (4 atoms, 50 k-points, bands at 320 k-points): 5 to 13 s each on 16 vCPUs.", "BoltzTraP2, band interpolation and Boltzmann transport (4 atoms, 3 bands, 504 irreducible k-points): 27 s on 4 vCPUs (Intel Xeon).", "Together these used 12 vCPU-minutes."]}}